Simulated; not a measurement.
{"formula": "CoPSe", "space_group": "Pbca", "property": "point defect", "of": {"defect": "Sb on Se's site"}, "method": {"name": "HSE06 supercell at one k-point, with the atoms held where r²SCAN left them after a search in PBEsol, and corrected for its size", "program": "VASP 6.6.1, with our DFT code for the band gap and the permittivities, our DFT code for the step to the valence-band top, and pydefect 0.10.1 for the correction", "known_error": "Only two deep acceptors' levels were checked, which were 0.06 and 0.13 eV deeper than measured. Any check of this hybrid's levels against measurement, here or in the notes, used r²SCAN's step from the supercell's highest filled level to the valence-band top. None was repeated with the hybrid's own step, which is used here. That step is calculated in our DFT code, and is taken to be the same in VASP."}, "notes": ["Charges from +1 to −1 were calculated, in a supercell of 96 atoms whose images lie 11.3 Å apart. There, at one mean-value k-point, away from Γ, VASP relaxed eight defect structures with PBEsol, and then, with r²SCAN, the best at each charge that the defect held. A relaxation stops, often at its first step in the second functional, once it is predicted to gain under 4 meV more in the first or 8 meV in the second, and that gain is counted. One that runs out of steps may have up to 50 meV left. The size correction (after Kumagai and Oba) uses a static permittivity of 22 to 23 by axis.", "Only the nearest neighbours are listed, so longer bonds may be left out.", "HSE06 may make the gap of a non-magnetic compound of Co far too wide, as it does pyrite's by over 1 eV, so levels may lie nearer one edge or both than is given."], "caution": "Some of these results are doubtful; see the notes after them.", "values": {"host_band_gap_eV": 1.47, "stable_charges": [0, -1], "transition_levels": [{"charges": "0/-1", "above_valence_band_eV": null, "below_conduction_band_eV": null}]}, "structure": {"cell": {"a": 5.577, "b": 5.659, "c": 11.191}, "sites": [["Co", "8c", 0.0135, 0.1787, 0.1198], ["P", "8c", 0.1264, 0.6807, 0.5648], ["Se", "8c", 0.1184, 0.0703, 0.3237]], "relaxed_in": "r²SCAN", "starting_structure": "a calculated one from the Materials Project"}, "ground_state": {"method": "r²SCAN", "program": "our DFT code", "energy_above_hull_meV_per_atom": 0, "magnetic_order": "none"}, "notes_on_the_results": {"notes": ["VASP then ran HSE06 on two of the defect's structures and on the perfect cell, with the atoms held. Those are the states that were stable in r²SCAN or might become so, and the hybrid hasn't tested any other charge. The valence-band top is the perfect cell's highest level, moved by HSE06's own step from its k-point to the true top, and the gap of 1.5 eV is HSE06's by our DFT code. The step from the perfect cell's highest filled level to the valence-band top is 0.22 eV, by two HSE06 runs in our DFT code on r²SCAN's structures: the perfect supercell at its one k-point, and the crystal's own cell on a k-mesh. Having only one k-point shifts that level, usually downwards through the exact exchange, and counting the step from it cancels that error.", "A carrier is widely spread in the hybrid. In so small a cell its exchange with itself and the size correction then make its level too deep, so that isn't settled. In our tests such acceptors came out 0.15 to 0.35 eV deeper than measured.", "As the Fermi level rises through the gap, the defect's charge goes from 0 to −1. (0/−1) isn't settled, and came out 0.18 eV above the valence-band top and 1.28 eV below the conduction-band bottom. No positive state was found to be stable in the gap.", "Counting from the valence-band top, the study from r²SCAN's energies, in the same gap, has (0/−1) shallow, about 0.015 eV from the valence-band top by a hydrogen-like model.", "At a charge of −1, it has 1 P at 2.44 Å and 3 Co at 2.47 to 2.50 Å, where Se had 1 P at 2.33 Å and 3 Co at 2.37 to 2.43 Å. At a charge of 0, with one unpaired electron and 46% of the atoms' spin on two Co and one P, it has 1 P at 2.45 Å and 3 Co at 2.47 to 2.55 Å, where Se had 1 P at 2.33 Å and 3 Co at 2.37 to 2.43 Å.", "At a charge of 0 a carrier has a wide orbital, which in so small a cell gains up to 0.09 eV too much by exchange with itself, so it may be bound that much less.", "The remaining notes are on the crystal's structure and ground state.", "At its size, the gap in r²SCAN is typically 20 to 40% too narrow, by our tests, and can be under half the real one."]}, "run_times": {"this_property": ["Our DFT code, r²SCAN single point (24 atoms, 24 k-points): 16 s on 4 vCPUs (Intel Xeon).", "Our DFT code, HSE06 single point with band energies (24 atoms, 75 k-points, bands at 6 k-points): 9.3 min on 32 vCPUs (Intel Xeon).", "Our DFT code, r²SCAN single point with band energies (24 atoms, 64 k-points, bands at 4 k-points): 47 s on 4 vCPUs (Intel Xeon).", "Our DFT code, r²SCAN DFPT Γ-point phonons, permittivity and Born charges with their ground state (24 atoms, 64 k-points, further k-points of its own for the field's response): 4.0 min on 16 vCPUs (Intel Xeon).", "pydefect, finite-size charge corrections, 9 runs: 1 to 3 s each on 4 vCPUs (AMD EPYC), summing to 20 s.", "Our DFT code, HSE06 single point of the perfect supercell for the step to the valence-band top (96 atoms, 1 k-point): 75 s on 16 vCPUs (Intel Xeon).", "Our DFT code, HSE06 single point with band edges for the step to the valence-band top (24 atoms, 75 k-points): 83 s on 16 vCPUs (Intel Xeon).", "Its runs, timed or not, include those on the perfect crystal, and the semilocal search for the defect's structures."]}}